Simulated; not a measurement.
{"formula": "CaSc2MoO6", "space_group": "P1", "property": "magnetic ground state among collinear orders", "method": {"name": "r²SCAN+U (U = 2.7 eV on Mo)", "program": "dft", "known_error": "On oxides and halides with a U in our tests, it told rightly whether a magnet has a net moment or is an antiferromagnet in 158 of 184, missed measured ordered moments by 0.3 μB on average, and gave an order to 10 of 11 that really have none. Its competing phases and elements may have used any of our builds. Put on one zero, their energies agreed within 0.13 meV per atom in nine of ten, but about one magnetic run in fifty ended in another state."}, "notes": ["The moments are spins alone, and a site's is that within a sphere whose radius is about 0.4 of its atom's shortest bond. That holds only a third to three quarters of a 4d or 5d ion's spin.", "A label such as O3 counts that element's sites, in the structure's order.", "The gap in r²SCAN+U may be too narrow, but a U on Mo or W can also open a gap in a crystal that is really a metal."], "caution": "Some of these results are doubtful; see the notes after them.", "values": {"magnetic_order": "antiferromagnetic", "kind_of_order_is_decided_in_this_method": true, "net_moment_μB_per_formula_unit": 0.0, "site_moments_μB": {"Mo": [1.1, -1.1], "O3": [0.04, -0.04]}, "list_of_orders": [{"order": "the ground state's order (spins opposed in half of the Mo–Mo pairs at 5.41 Å, all at 5.45 Å, none at 5.71 Å and all at 5.77 Å)", "energy_meV_per_magnetic_atom": -1.9}, {"order": "spins opposed in all of the Mo–Mo pairs at 5.41 Å, none at 5.45 Å, all at 5.71 Å and half at 5.77 Å", "energy_meV_per_magnetic_atom": -1.0}, {"order": "spins opposed in all of the Mo–Mo pairs at 5.41 Å, none at 5.45 Å, none at 5.71 Å and half at 5.77 Å", "energy_meV_per_magnetic_atom": -0.8}, {"order": "spins opposed in half of the Mo–Mo pairs at 5.41 Å, all at 5.45 Å, all at 5.71 Å and none at 5.77 Å", "energy_meV_per_magnetic_atom": -0.7}, {"order": "parallel spins", "energy_meV_per_magnetic_atom": 0}]}, "structure": {"cell": {"a": 5.402, "b": 5.411, "c": 5.706, "alpha": 90.46, "beta": 117.46, "gamma": 119.41}, "sites": [["Ca", "1a", 0, 0, 0], ["Sc", "1a", 0.5546, 0.2761, 0.827], ["Sc", "1a", 0.5669, 0.7886, 0.3512], ["Mo", "1a", 0.9635, 0.4772, 0.444], ["O", "1a", 0.0735, 0.4322, 0.1578], ["O", "1a", 0.0816, 0.2066, 0.6329], ["O", "1a", 0.4554, 0.8895, 0.6401], ["O", "1a", 0.5085, 0.0829, 0.1515], ["O", "1a", 0.7372, 0.6491, 0.1602], ["O", "1a", 0.7655, 0.5666, 0.6336]], "relaxed_in": "r²SCAN+U (U = 2.7 eV on Mo)", "starting_structure": "a calculated one from the Alexandria database"}, "ground_state": {"method": "r²SCAN+U", "program": "dft", "energy_above_hull_meV_per_atom": 74}, "notes_on_the_results": {"notes": ["By their coarse meshes of k-points, the list's energies can be several meV off.", "Spins are opposed in half of the Mo–Mo pairs at 5.41 Å and in all at 5.45 Å. The spins form alternating (100) layers, 4.0 Å apart.", "This is the lowest state found from nine collinear starts. The list's distances and energies, per Mo, are from rougher runs with fewer k-points, on the structure relaxed from parallel spins. With the full k-points, and relaxed only where that promised a gain, this state lies 1.9 meV per Mo below parallel spins. Relaxing this order promised next to no gain, so its structure is the one to which the parallel start relaxed. The list leaves out further states, from −0.4 up.", "The electrons with a U may settle in several states, and this is the lowest that a search found in this cell."]}}